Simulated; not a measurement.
{"formula": "Ag2HgSnTe2S2", "space_group": "Fmm2", "property": "relaxed structure and formation energy", "method": {"name": "r²SCAN+rVV10", "program": "dft", "known_error": "On compounds with a large volume per atom in our tests, it missed measured formation enthalpies by 0.06 eV per atom and volumes by 1.7% on average. Its competing phases and elements may have used one too. Put on one zero, their energies agreed within 0.13 meV per atom in nine of ten, but about one magnetic run in fifty ended in another state."}, "notes": ["A learned potential took the relaxation's first steps, and DFT finished it. No distortion of lower symmetry was looked for, except any that an order of spins or orbitals brings, so the crystal may be unstable against one.", "The values with spin–orbit coupling rest on a further run, with no atom moved. All the others leave it out.", "The hull is built from a list of measured and predicted phases of these elements, in the same method. Most of those were relaxed by a learned potential and then loosely by DFT, which in a few left the potential's cell as it was.", "In our tests the cohesive energies of 22 transition metals missed by 0.4 eV per atom on average, and a compound carries its elements' errors in proportion.", "Our list of phases has no other structure of this formula, so none was compared.", "r²SCAN+rVV10 puts Cu's and Ag's filled d levels too high, so such a compound's gap is typically 0.6 to 1.1 eV too narrow, and can close."], "caution": "Some of these results are doubtful; see the notes after them.", "values": {"formation_energy_eV_per_atom": -0.186, "energy_above_hull_meV_per_atom": 80, "cohesive_energy_eV_per_atom": 2.9, "band_gap_eV": 0.0, "states_at_fermi_level_per_eV_per_atom": 0.015, "unenhanced_sommerfeld_coefficient_mJ_per_K2_per_mol_of_atoms": 0.04, "density_g_per_cm3": 6.21, "volume_Å3_per_atom": 28.56, "magnetic_order": "none", "formation_energy_with_spin_orbit_eV_per_atom": -0.186, "band_gap_with_spin_orbit_eV": 0.0, "states_at_fermi_level_with_spin_orbit_per_eV_per_atom": 0.0, "dimensions_of_bonding": 3, "is_polar": true, "nearest_neighbours_Å": {"Sn–S": 2.46, "Ag–S": 2.51, "Hg–S": 2.67, "Sn–Te": 2.75}, "neighbours": {"Ag": "2 S at 2.51 Å (124° apart) and 2 Te at 2.79 Å [AgS₂Te₂ tetrahedron, angles 98 to 124°]", "Hg": "2 S at 2.67 Å and 2 Te at 2.79 Å [HgS₂Te₂ tetrahedron]", "Sn": "2 S at 2.46 Å (108° apart) and 2 Te at 2.75 Å [SnS₂Te₂ tetrahedron, angles 104 to 111°]", "Te": "1 Sn at 2.75 Å, 2 Ag at 2.79 Å and 1 Hg at 2.79 Å", "S": "1 Sn at 2.46 Å, 2 Ag at 2.51 Å and 1 Hg at 2.67 Å"}, "lowest_mixture_of_other_formulas": [{"formula": "Ag2Te", "space_group": "P2_1/c", "share_of_atoms": 0.375, "formation_energy_eV_per_atom": -0.081, "structure_is_from": "the Materials Project"}, {"formula": "SnS2", "space_group": "P-3m1", "share_of_atoms": 0.375, "formation_energy_eV_per_atom": -0.521, "structure_is_from": "the Materials Project"}, {"formula": "HgTe", "space_group": "F-43m", "share_of_atoms": 0.25, "formation_energy_eV_per_atom": -0.161, "structure_is_from": "the Materials Project"}], "energy_above_that_mixture_meV_per_atom": 80}, "structure": {"cell": {"a": 8.416, "b": 8.862, "c": 12.253}, "sites": [["Ag", "8b", 0.25, 0.25, 0], ["Hg", "4a", 0, 0, 0.2178], ["Sn", "4a", 0, 0, 0.7135], ["Te", "8c", 0, 0.2448, 0.8508], ["S", "8d", 0.2366, 0, 0.5963]], "relaxed_in": "r²SCAN+rVV10", "before_relaxation": {"source": "a calculated one from the Open Quantum Materials Database", "space_group": "Fmm2", "cell": {"a": 8.623, "b": 8.967, "c": 12.436}, "sites": [["Ag", "8b", 0.25, 0.25, 0], ["Hg", "4a", 0, 0, 0.2236], ["Sn", "4a", 0, 0, 0.7147], ["Te", "8c", 0, 0.2429, 0.855], ["S", "8d", 0.236, 0, 0.5997]]}}, "notes_on_the_results": {"notes": ["The states at the Fermi level are averaged over about 0.1 eV. The mesh of k-points doesn't resolve so few, so they and the Sommerfeld coefficient are only rough.", "Through its 2 Te and 2 S, Ag shares corners with 4 Ag (Ag–Te/S–Ag 98 to 124°), 4 Hg and 4 Sn. Through its 2 Te and 2 S, Hg shares corners with 8 Ag and 4 Sn. Through its 2 Te and 2 S, Sn shares corners with 8 Ag and 4 Hg.", "The formation energy is relative to fcc Ag, solid Hg, grey Sn, trigonal Te and orthorhombic S₈.", "No lower state came from starting with parallel spins.", "Any gap is under 0.05 eV, as the valence and conduction bands touch or nearly do.", "With spin–orbit coupling any gap is at most 0.05 eV."]}, "run_times": {"relaxation_and_ground_state": ["The learned potential PET-MAD, first guess at the structure, which DFT may not use (8 atoms): 15 s on 4 vCPUs (Intel Xeon).", "r²SCAN+rVV10 single point, 4 runs (8 atoms): from 14 s (147 k-points, light settings) to 21 s (147 k-points, spin-polarised, light settings) on 4 vCPUs (AMD EPYC), summing to 72 s.", "r²SCAN+rVV10 single point (8 atoms, 400 k-points): 12 s on 16 vCPUs (AMD EPYC).", "r²SCAN+rVV10 relaxation (8 atoms, 189 k-points, 6 steps): 17 s on 16 vCPUs (AMD EPYC).", "r²SCAN+rVV10 single point with band energies, 2 runs (8 atoms, 200 k-points): 18 s (bands at 193 k-points) and 29 s (bands at 550 k-points) on 16 vCPUs (AMD EPYC).", "r²SCAN+rVV10 single point with band energies, 2 runs (8 atoms, 200 k-points): 22 s (bands at 15 k-points) and 22 s (bands at 8 k-points) on 4 vCPUs (AMD EPYC).", "r²SCAN+rVV10 single point with density of states (8 atoms, 5×5×5 k-mesh, 10×10×10 k-mesh for the density of states): 18 s on 16 vCPUs (AMD EPYC).", "r²SCAN+rVV10+SOC single point with density of states (8 atoms, 5×5×5 k-mesh, 10×10×10 k-mesh for the density of states): 1.7 min on 16 vCPUs (AMD EPYC).", "r²SCAN+rVV10+SOC single point with band energies (8 atoms, 5×5×5 k-mesh, bands at 10 k-points): 18 s on 16 vCPUs (AMD EPYC).", "Together these used 65 vCPU-minutes."]}}